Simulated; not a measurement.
{"formula": "CaMg5Rh2", "space_group": "Immm", "property": "relaxed structure and formation energy", "method": {"name": "r²SCAN", "program": "dft", "known_error": "On alloys and other crystals with few anions or none in our tests, it missed measured formation enthalpies by 0.05 eV per atom and volumes by 1.5% on average. Its competing phases and elements may have used any of our builds. Put on one zero, their energies agreed within 0.13 meV per atom in nine of ten, but about one magnetic run in fifty ended in another state."}, "notes": ["A learned potential took the relaxation's first steps, and DFT finished it. No distortion of lower symmetry was looked for, except any that an order of spins or orbitals brings, so the crystal may be unstable against one.", "The hull is built from a list of measured and predicted phases of these elements, in the same method. Most of those were relaxed by a learned potential and then loosely by DFT, which in a few left the potential's cell as it was.", "In our tests the cohesive energies of 22 transition metals missed by 0.4 eV per atom on average, and a compound carries its elements' errors in proportion.", "The states at the Fermi level are averaged over about 0.1 eV.", "A label such as Mg1 counts that element's sites, in the structure's order.", "The formation energy is relative to fcc Ca, hcp Mg and fcc Rh.", "Our list of phases has no other structure of this formula, so none was compared."], "structure": {"cell": {"a": 4.264, "b": 8.088, "c": 9.841}, "sites": [["Ca", "2a", 0, 0, 0], ["Mg", "2d", 0.5, 0, 0.5], ["Mg", "8l", 0, 0.1808, 0.3294], ["Rh", "4j", 0.5, 0, 0.2398]], "relaxed_in": "r²SCAN", "before_relaxation": {"source": "a calculated one from the Alexandria database", "space_group": "Immm", "cell": {"a": 4.29, "b": 8.15, "c": 9.839}, "sites": [["Ca", "2a", 0, 0, 0], ["Mg", "2d", 0.5, 0, 0.5], ["Mg", "8l", 0, 0.181, 0.3302], ["Rh", "4j", 0.5, 0, 0.2377]]}}, "values": {"formation_energy_eV_per_atom": -0.307, "energy_above_hull_meV_per_atom": 58, "cohesive_energy_eV_per_atom": 3.0, "band_gap_eV": 0.0, "states_at_fermi_level_per_eV_per_atom": 0.41, "unenhanced_sommerfeld_coefficient_mJ_per_K2_per_mol_of_atoms": 0.96, "density_g_per_cm3": 3.6, "volume_Å3_per_atom": 21.21, "magnetic_order": "none", "dimensions_of_bonding": 3, "is_polar": false, "nearest_neighbours_Å": {"Mg–Rh": 2.56, "Ca–Rh": 3.18}, "neighbours": {"Ca": "4 Rh at 3.18 Å and 14 Mg (4 at 3.56, 8 at 3.75 and 2 at 4.04 Å)", "Mg1": "2 Rh at 2.56 Å (180° apart), 8 Mg at 3.08 Å and 2 Ca at 4.04 Å", "Mg2": "3 Rh (1 at 2.67 and 2 at 2.73 Å), 6 Mg at 2.87 to 3.36 Å and 3 Ca (1 at 3.56 and 2 at 3.75 Å)", "Rh": "7 Mg (1 at 2.56, 2 at 2.67 and 4 at 2.73 Å) and 2 Ca at 3.18 Å"}, "lowest_mixture_of_other_formulas": [{"formula": "CaMg2Rh", "space_group": "Pnma", "share_of_atoms": 0.5, "formation_energy_eV_per_atom": -0.385, "structure_is_by_analogy": true}, {"formula": "Mg2Rh", "space_group": "I4/mmm", "share_of_atoms": 0.287, "formation_energy_eV_per_atom": -0.429, "structure_is_from": "the Materials Project"}, {"formula": "Mg44Rh7", "space_group": "F-43m", "share_of_atoms": 0.212, "formation_energy_eV_per_atom": -0.228, "structure_is_from": "the Materials Project"}], "energy_above_that_mixture_meV_per_atom": 58}, "notes_on_the_results": {"notes": ["No lower state came from starting with parallel or opposed spins."]}, "run_times": {"relaxation_and_ground_state": ["The learned potential PET-MAD, first guess at the structure, which DFT may not use (8 atoms): 17 s on 4 vCPUs (Intel Xeon).", "r²SCAN single point, 6 runs (8 atoms): from 8 s (192 k-points, light settings) to 20 s (192 k-points, spin-polarised, light settings) on 4 vCPUs (AMD EPYC), summing to 83 s.", "r²SCAN single point, 4 runs (16 atoms, 96 k-points, spin-polarised, light settings): 8 to 10 s each on 16 vCPUs (AMD EPYC), summing to 36 s.", "r²SCAN relaxation (8 atoms, 288 k-points, 4 steps): 7 s on 16 vCPUs (AMD EPYC).", "r²SCAN single point with band energies (8 atoms, 288 k-points, bands at 210 k-points): 10 s on 16 vCPUs (AMD EPYC).", "Together these used 21 vCPU-minutes."]}}